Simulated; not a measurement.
{"reaction": "[NbO(C₂H₄NO₂)(OH)₂(H₂O)] + C₂H₅NO₂ ⇌ [NbO(C₂H₄NO₂)(C₂H₅NO₂)(OH)₂] + H₂O", "what": "Exchange of hydroxide, oxide or water for C₂H₅NO₂, to give Nb(V) with 2 × glycinate, at a net charge of 0", "ligand": {"name": "glycinate", "as_a_neutral_molecule": "C₂H₅NO₂", "SMILES_without_its_movable_protons,_and_with_its_donors_numbered": "[NH2:1]CC([O-:2])=[O:3]"}, "about": "An equilibrium in water at 25 °C and infinite dilution, of the sort that decides what wet etches, cleans and polishes dissolve and keep in solution. A complex here has one central atom, and is given in its lowest form found, with whatever number of bound waters that has. Ions and ligands are crossed to fill series, so many of these species would really precipitate, polymerise or react further, or form too slowly to be seen, and none of that is considered.", "series": ["Exchange of hydroxide, oxide or water for C₂H₅NO₂, to give M(V) with 2 × glycinate, at a net charge of 0", "Exchange of hydroxide, oxide or water for L, with a charge of 0, to give Nb(V) with 2 × L, at a net charge of 0", "Exchange of hydroxide, oxide or water for C₂H₅NO₂, to give Nb(V) with n × glycinate, at a net charge of 0", "Exchange of hydroxide, oxide or water for C₂H₅NO₂, to give Nb(V) with 2 × glycinate, at a net charge of q"], "method": {"solvent": "There are two models of the water, both inside a continuum. The fuller one gives each solute 12 explicit outer waters, beyond any that are bound to its centre. The other has no outer waters. The continuum has no hydrogen bonds, and hydrates small or highly charged ions too weakly, so without outer waters a reaction that neutralises charge is often too favourable by many powers of ten.", "structures": "The learned potential OrbMol-v2, with a cheap continuum and corrections from DFT, searched the number of bound waters, the donors, the protons' places, the shape and the conformation. The lowest forms were then relaxed in B3LYP-D4 by PySCF, in C-PCM water with SMD's radii, with def2-SVP on H to F, def2-TZVP on heavier atoms (less the main groups' f functions), and diffuse functions on N, chalcogens and halogens. They were ranked by their free energy in ωB97M-V, the main method, less 8 kJ/mol for each bound water, which is our estimate of its gain from outer waters. The lowest was given outer waters, as were any close second and any likely form with one or two more bound waters, which may last only among outer ones. The lowest of those was then taken, by that method and the potential's vibrations, or by DFT's own where those were in doubt. It's used in every method. The model with no outer waters uses the form from which that cluster was begun, which needn't be its own lowest. Except under its clusters, a species is described below as it is with no outer waters.", "outer_waters": "The learned potential searched about 250 arrangements of the outer waters on that form, and B3LYP-D4 relaxed the whole of the likeliest cluster in which the solute keeps its protons and ligands. Its vibrations are from one-sided differences of DFT's forces, less the potential's estimate of their anharmonic error. A solute X has the chemical potential of X(H₂O)₁₂, less that of (H₂O)₁₂ at a twelfth of the liquid's concentration. One minimum so stands for the liquid's many arrangements. Bound waters may come off as it relaxes, which leaves more than 12 outer ones, and those further ones are subtracted at water's own chemical potential. The solute's conformation isn't searched again among the waters, so it may keep an inner hydrogen bond that they would really open. A free ligand, or an ion with only water's ligands, usually has the mean of two or three independent searches. Any CCSD(T) value with outer waters is ωB97M-V's, plus what CCSD(T) changes in the reaction without them, in which each proton is for this counted as H₃O⁺ less H₂O. There is none if a species has another form among the waters.", "free_energies": "All methods share the terms for nuclear motion: a rigid rotor with B3LYP-D4's unscaled harmonic vibrations, from differences of its forces, with Grimme's free-rotor entropy for modes under about 100 cm⁻¹. Small imaginary wavenumbers, which waters' nearly free turns often give, count as real. The terms include the spin's multiplicity and the symmetry number, which for a complex and its clusters is that of its donors on the nearest ideal polyhedron, halved if it's chiral and its ligand isn't. A linear complex has the whole molecule's, if that is larger. Other forms, conformers and orbital degeneracy aren't counted. Solutes are at 1 mol/L, and water is the pure liquid.", "stand_ins": "So it searched again, with a closed-shell element standing in for the centre, for the outer waters of [NbO(C₂H₄NO₂)(OH)₂(H₂O)], and for the outer waters of [NbO(C₂H₄NO₂)(C₂H₅NO₂)(OH)₂]. DFT relaxed both results with the real element, and the second was taken if it was clearly lower or a new form.", "energies": "Final energies are single points by PySCF, in the def2-TZVPD basis with density fitting, in SMD's continuum of water at 25 °C, with SMD18's radii for Br and I and at least 2 Å for each metal. Elements past Kr have def2's scalar-relativistic core potentials, and there is no other relativity, no spin–orbit coupling and no counterpoise correction. The second continuum is C-PCM, with 1.2 times the van der Waals radii (1.32 Å for H, and at least 2.4 Å for metals) and no surface tensions. The values in a vacuum are on the same structures. There most ions with two or more negative charges don't bind their last electrons, which only the basis holds in. CCSD(T) is a composite estimate of its basis limit in a vacuum, with ωB97M-V's solvation energy added: Hartree–Fock in quadruple zeta, MP2's correlation extrapolated from triple and quadruple zeta (both by PySCF), and Psi4's DLPNO-CCSD(T) less its local MP2 in triple zeta, with its normal cut-offs, but for a tight one on pairs and looser ones on triples. The bases are jun-cc-pV(n+d)Z for H, B to F and Al to Cl, cc-pwCVnZ for the d block, and aug-cc-pwCVnZ less its highest diffuse shell for the heavier p block, with core potentials from Cu on. The d block's outer cores and the heavier p block's d shells are correlated, and other cores are frozen. On 14 small reactions of ours, the local approximation was 0.014 eV (0.6% of their mean size) from canonical CCSD(T) on average, and at most 0.04 eV (3%), and bound every complex a little too weakly. The local approximation can err more for a metal's oxo ions than for other species. On seven such reactions it was within 0.04 eV of canonical CCSD(T) for four, and off by 1.0, 2.2 and 2.3 powers of ten for the rest, the last being for HMnO₄'s pKa with no outer waters, which it puts at −2.0 against the canonical −4.3 (about 50% off).", "water": "With outer waters, a water molecule's chemical potential is the step from (H₂O)₁₂ to (H₂O)₁₃, by the means of about 16 searches of each. Without them, it's that of one molecule in the continuum, at 55.34 mol/L.", "properties": "Charges, spins and Wiberg's bond orders are of ωB97M-V's orbitals in SMD, in intrinsic atomic orbitals that are built on the free atoms' Hartree–Fock orbitals. The frontier levels are that calculation's too, where the lowest empty one is often a diffuse state, and the dipole is about the centre of mass.", "tests": "Of 464 species that were searched again with twice the starts, 13 came out over 14 kJ/mol lower with outer waters, which is 2.5 powers of ten in a constant, and 13 as much higher. The largest fall was 25 kJ/mol. Of 925 searches of outer waters on ions that had several, 1 ended over 25 kJ/mol above their middle one, or the lower of two. Such a stray is left out, but wouldn't be noticed in a complex with a ligand, which nearly always has only one. In 189 reactions with no outer waters, ωB97M-V/def2-QZVPPD was 2.9 kJ/mol from the main method on average (4.2% of their free energies' mean size). In 189 reactions with no outer waters, ωB97M-V by Psi4 was 0.9 kJ/mol from the main method on average (1.3% of their free energies' mean size).", "runs": "The runs below include those on rival forms, whose warnings needn't apply to the forms that are used."}, "results": [{"model": "with 12 outer waters", "equation": "[NbO(C₂H₄NO₂)(OH)₂(H₂O)] + C₂H₅NO₂ ⇌ [NbO(C₂H₄NO₂)(C₂H₅NO₂)(OH)₂] + H₂O", "known_error": "We found too few measured constants of this sort to check it. As a rough guide, this is the check of our binding constants. Against 553 binding constants that were measured, or follow from measured constants, ωB97M-V's values with 12 outer waters were 2.5 powers of ten off on average (50% of their mean size), with a mean error of +1.8.", "scatter": "Independent searches of one solute's outer waters scatter by about 6 kJ/mol, which here is a standard deviation of about 1.5 in the value.", "log₁₀ K of exchange": {"ωB97M-V": 2.3, "PBE0-D3(BJ)": 0.5, "r²SCAN-D4": 1.3, "CCSD(T)": 2.8}, "agreement": "The 4 methods agree in sign, and span 2.3, or 100% of ωB97M-V's value. They share the structures and the model of the water, whose errors aren't in that spread."}, {"model": "with no outer waters", "equation": "[NbO(C₂H₄NO₂)(OH)₂(H₂O)] + C₂H₅NO₂ ⇌ [NbO(C₂H₄NO₂)(C₂H₅NO₂)(OH)₂] + H₂O", "known_error": "We found too few measured constants of this sort to check it. As a rough guide, this is the check of our binding constants. Against 553 binding constants that were measured, or follow from measured constants, ωB97M-V's values with no outer waters were 9.3 powers of ten off on average (185% of their mean size), with a mean error of +9.3.", "log₁₀ K of exchange": {"ωB97M-V": 1.0, "PBE0-D3(BJ)": 1.5, "r²SCAN-D4": 1.4, "LC-ωPBE-D3(BJ)": 1.4, "CCSD(T)": 1.4}, "agreement": "The 5 methods agree in sign, and span 0.5, or 50% of ωB97M-V's value. They share the structures and the model of the water, whose errors aren't in that spread.", "in_another_continuum": {"ωB97M-V in C-PCM": 2.7}}], "free_energy's_parts_kJ_per_mol": {"ωB97M-V energy in a vacuum": -75.0, "ωB97M-V SMD solvation": 41.5, "B3LYP-D4 nuclear motion, with spin and symmetry": 28.1, "total with no outer waters": -5.5, "ωB97M-V change to the model with outer waters": -7.9, "total with 12 outer waters": -13.4}, "species": [{"species": "[NbO(C₂H₄NO₂)(OH)₂(H₂O)]", "spin": "singlet", "coordination_number": 6, "shape": "distorted octahedral", "opposite_each_other": ["H₂O and O", "OH and amine N of C₂H₄NO₂"], "bonds_to_the_centre": [{"donor": "carboxyl O of C₂H₄NO₂", "B3LYP-D4_lengths_Å": [2.099], "ωB97M-V_bond_orders": [0.48]}, {"donor": "amine N of C₂H₄NO₂", "B3LYP-D4_lengths_Å": [2.331], "ωB97M-V_bond_orders": [0.33]}, {"donor": "O", "B3LYP-D4_lengths_Å": [1.728], "ωB97M-V_bond_orders": [1.87]}, {"donor": "OH", "B3LYP-D4_lengths_Å": [1.943, 1.945], "ωB97M-V_bond_orders": [0.84, 0.84]}, {"donor": "H₂O", "B3LYP-D4_lengths_Å": [2.439], "ωB97M-V_bond_orders": [0.17]}], "ωB97M-V_charges_e": {"Nb": 1.81, "C₂H₄NO₂": -0.42, "OH, on average": -0.42, "H₂O": 0.12, "O": -0.67}, "most_positive_proton": {"on": "O", "ωB97M-V_charge_e": 0.432, "B3LYP-D4_bond_length_Å": 0.971}, "ωB97M-V_levels_eV": {"highest filled": -10.399, "lowest empty": 0.698}, "ωB97M-V_dipole_D": 9.71, "ωB97M-V_SMD_solvation_energy_kJ_per_mol": -145.6, "CCSD_T1_diagnostic": 0.0201, "B3LYP-D4_zero_point_energy_kJ_per_mol": 322.1, "symmetry_number": 0.5, "searched": {"relaxations by the learned potential": 704, "constitutions ranked by DFT": 115, "forms that DFT began to relax": 26}, "other_forms": [{"form": "[NbO(C₂H₅NO₂)(OH)₃(H₂O)]", "spin": "singlet", "shape": "octahedral", "donors": {"carboxyl O of C₂H₅NO₂": 1, "OH": 3, "O": 1, "H₂O": 1}, "the_ligands'_movable_protons_are_on": {"amine N": 1}, "free_energy_above_it_with_no_outer_waters_kJ_per_mol": {"ωB97M-V": 24.4, "PBE0-D3(BJ)": 22.8, "r²SCAN-D4": 11.2, "LC-ωPBE-D3(BJ)": 27.7}}, {"form": "[NbO(C₂H₄NO₂)(OH)₂]", "spin": "singlet", "shape": "square pyramidal", "donors": {"amine N of C₂H₄NO₂": 1, "carboxyl O of C₂H₄NO₂": 1, "OH": 2, "O": 1}, "free_energy_above_it_with_no_outer_waters_kJ_per_mol": {"ωB97M-V": 12.2, "PBE0-D3(BJ)": 5.1, "r²SCAN-D4": 11.1, "LC-ωPBE-D3(BJ)": 7.9}}], "its_clusters_with_outer_waters": [{"hydrogen_bonds_given_to_the_outer_waters": 4, "hydrogen_bonds_taken_from_them": 5, "ωB97M-V_charge_on_them_e": 0.01, "B3LYP-D4_bonds_to_the_centre_Å": {"carboxyl O of C₂H₄NO₂": [2.099], "amine N of C₂H₄NO₂": [2.317], "O": [1.739], "OH": [1.921, 1.963], "H₂O": [2.42]}, "ωB97M-V_chemical_potential_less_that_with_no_outer_waters_kJ_per_mol": 6.5}]}, {"species": "C₂H₅NO₂", "spin": "singlet", "the_ligands'_movable_protons_are_on": {"amine N": 1}, "most_positive_proton": {"on": "N", "ωB97M-V_charge_e": 0.39, "B3LYP-D4_bond_length_Å": 1.029}, "ωB97M-V_most_negative_donor's_charge_e": -0.76, "ωB97M-V_levels_eV": {"highest filled": -9.966, "lowest empty": 1.012}, "ωB97M-V_dipole_D": 15.44, "ωB97M-V_SMD_solvation_energy_kJ_per_mol": -195.6, "CCSD_T1_diagnostic": 0.016, "B3LYP-D4_zero_point_energy_kJ_per_mol": 213.5, "symmetry_number": 1, "searched": {"relaxations by the learned potential": 264, "constitutions ranked by DFT": 4, "forms that DFT began to relax": 11}, "its_clusters_with_outer_waters": [{"hydrogen_bonds_given_to_the_outer_waters": 3, "hydrogen_bonds_taken_from_them": 3, "ωB97M-V_charge_on_them_e": -0.06, "ωB97M-V_chemical_potential_less_that_with_no_outer_waters_kJ_per_mol": -8.4}, {"hydrogen_bonds_given_to_the_outer_waters": 2, "hydrogen_bonds_taken_from_them": 3, "ωB97M-V_charge_on_them_e": -0.11, "ωB97M-V_chemical_potential_less_that_with_no_outer_waters_kJ_per_mol": -5.4}, {"hydrogen_bonds_given_to_the_outer_waters": 3, "hydrogen_bonds_taken_from_them": 5, "ωB97M-V_charge_on_them_e": -0.12, "ωB97M-V_chemical_potential_less_that_with_no_outer_waters_kJ_per_mol": -6.4}]}, {"species": "[NbO(C₂H₄NO₂)(C₂H₅NO₂)(OH)₂]", "spin": "singlet", "coordination_number": 6, "shape": "distorted octahedral", "opposite_each_other": ["O and carboxyl O of C₂H₅NO₂", "OH and amine N of C₂H₄NO₂", "OH and carboxyl O of C₂H₄NO₂"], "bonds_to_the_centre": [{"donor": "carboxyl O of C₂H₄NO₂", "B3LYP-D4_lengths_Å": [2.098], "ωB97M-V_bond_orders": [0.48]}, {"donor": "carboxyl O of C₂H₅NO₂", "B3LYP-D4_lengths_Å": [2.276], "ωB97M-V_bond_orders": [0.27]}, {"donor": "amine N of C₂H₄NO₂", "B3LYP-D4_lengths_Å": [2.317], "ωB97M-V_bond_orders": [0.34]}, {"donor": "O", "B3LYP-D4_lengths_Å": [1.736], "ωB97M-V_bond_orders": [1.84]}, {"donor": "OH", "B3LYP-D4_lengths_Å": [1.944, 1.979], "ωB97M-V_bond_orders": [0.87, 0.74]}], "ωB97M-V_charges_e": {"Nb": 1.78, "C₂H₄NO₂": -0.41, "C₂H₅NO₂": 0.11, "O": -0.68, "OH, on average": -0.4}, "the_ligands'_movable_protons_are_on": {"amine N": 1}, "most_positive_proton": {"on": "O", "ωB97M-V_charge_e": 0.413, "B3LYP-D4_bond_length_Å": 0.97}, "ωB97M-V_levels_eV": {"highest filled": -10.35, "lowest empty": 0.739}, "ωB97M-V_dipole_D": 25.27, "ωB97M-V_SMD_solvation_energy_kJ_per_mol": -269.0, "CCSD_T1_diagnostic": 0.0196, "B3LYP-D4_zero_point_energy_kJ_per_mol": 479.3, "symmetry_number": 0.5, "searched": {"relaxations by the learned potential": 264, "constitutions ranked by DFT": 32, "forms that DFT began to relax": 9}, "other_forms": [{"form": "[NbO(C₂H₄NO₂)₂(OH)(H₂O)]", "spin": "singlet", "shape": "pentagonal bipyramidal", "donors": {"amine N of C₂H₄NO₂": 2, "carboxyl O of C₂H₄NO₂": 2, "H₂O": 1, "O": 1, "OH": 1}, "free_energy_above_it_with_no_outer_waters_kJ_per_mol": {"ωB97M-V": 2.4, "PBE0-D3(BJ)": 7.9, "r²SCAN-D4": 9.2, "LC-ωPBE-D3(BJ)": 4.7}}, {"form": "[NbO(C₂H₄NO₂)₂(OH)]", "spin": "singlet", "shape": "octahedral", "donors": {"amine N of C₂H₄NO₂": 2, "carboxyl O of C₂H₄NO₂": 2, "OH": 1, "O": 1}, "free_energy_above_it_with_no_outer_waters_kJ_per_mol": {"ωB97M-V": 6.2, "PBE0-D3(BJ)": 6.8, "r²SCAN-D4": 14.4, "LC-ωPBE-D3(BJ)": 4.4}}], "B3LYP-D4_harmonic_wavenumbers_cm⁻¹": "30 46 55 83 103 110 131 144 160 173 185 205 227 241 274 286 302 324 344 382 390 435 515 516 554 580 588 599 602 655 682 711 723 897 914 917 932 947 1041 1074 1091 1112 1129 1164 1315 1328 1330 1358 1372 1401 1420 1447 1514 1583 1594 1614 1638 1680 2911 3077 3101 3139 3166 3453 3482 3512 3550 3782 3797", "B3LYP-D4_atoms_Å": "Nb 0.000 0.000 0.000; N 0.452 2.070 -0.938; C 1.684 2.079 -1.744; C 2.594 0.937 -1.313; O 3.771 0.883 -1.665; O 2.015 0.031 -0.583; H -0.347 2.388 -1.492; H 0.536 2.722 -0.153; H 2.224 3.033 -1.677; H 1.431 1.906 -2.801; N -1.112 2.828 2.465; C -0.428 2.098 3.560; C 0.711 1.215 3.047; O 0.856 1.130 1.781; O 1.412 0.640 3.892; H -1.921 3.350 2.821; H -0.484 3.504 2.013; H -0.042 2.820 4.291; H -1.169 1.459 4.060; O -0.635 -0.696 -1.458; O 0.208 -1.585 1.106; O -1.652 0.888 0.632; H -1.442 2.153 1.721; H 0.646 -1.533 1.971; H -2.439 0.880 0.066", "forms_compared_with_outer_waters": {"about": "Each is from its own search, and as DFT left it. Their free energies are by ωB97M-V and the learned potential's vibrations, and are unsure by about 10 kJ/mol. ", "forms": [{"form": "[NbO(C₂H₄NO₂)(C₂H₅NO₂)(OH)₂]", "spin": "singlet", "shape": "octahedral", "donors": {"amine N of C₂H₄NO₂": 1, "carboxyl O of C₂H₄NO₂": 1, "carboxyl O of C₂H₅NO₂": 1, "O": 1, "OH": 2}, "the_ligands'_movable_protons_are_on": {"amine N": 1}, "free_energy_kJ_per_mol": 0}, {"form": "[NbO(C₂H₄NO₂)₂(OH)(H₂O)]", "spin": "singlet", "shape": "pentagonal bipyramidal", "donors": {"amine N of C₂H₄NO₂": 2, "carboxyl O of C₂H₄NO₂": 2, "H₂O": 1, "O": 1, "OH": 1}, "free_energy_kJ_per_mol": 13}]}, "its_clusters_with_outer_waters": [{"hydrogen_bonds_given_to_the_outer_waters": 5, "hydrogen_bonds_taken_from_them": 7, "ωB97M-V_charge_on_them_e": -0.1, "B3LYP-D4_bonds_to_the_centre_Å": {"carboxyl O of C₂H₄NO₂": [2.138], "carboxyl O of C₂H₅NO₂": [2.233], "amine N of C₂H₄NO₂": [2.332], "O": [1.751], "OH": [1.915, 1.952]}, "ωB97M-V_chemical_potential_less_that_with_no_outer_waters_kJ_per_mol": -17.2}], "the_first_cluster's_B3LYP-D4_atoms_Å": "Nb 0.000 0.000 0.000; N 1.032 1.660 -1.272; C 2.162 1.136 -2.051; C 2.729 -0.103 -1.383; O 3.838 -0.550 -1.710; O 1.978 -0.650 -0.484; H 0.339 2.084 -1.892; H 1.363 2.410 -0.649; H 2.962 1.878 -2.186; H 1.819 0.828 -3.051; N -0.014 3.413 1.941; C 0.529 2.724 3.132; C 1.331 1.492 2.740; O 1.194 1.061 1.561; O 2.072 0.971 3.605; H -0.689 4.138 2.229; H 0.763 3.809 1.375; H 1.155 3.422 3.701; H -0.306 2.403 3.771; O -0.728 -0.716 -1.423; O -0.364 -1.315 1.343; O -1.301 1.398 0.402; H -0.533 2.745 1.328; H -0.504 -1.130 2.313; H -2.124 1.514 -0.143; O -1.164 -0.767 3.855; H -0.572 -0.424 4.564; H -1.751 -0.016 3.610; O -2.687 1.340 2.812; H -2.130 1.322 2.001; H -3.583 1.119 2.463; O -3.197 -0.564 -2.557; H -3.118 -0.359 -3.500; H -2.269 -0.683 -2.238; O -5.017 0.781 1.416; H -4.633 1.066 0.553; H -5.768 1.374 1.565; O 0.628 0.144 5.800; H 1.233 0.547 5.136; H 0.298 0.889 6.325; O -3.667 1.521 -0.900; H -3.583 0.807 -1.587; H -3.914 2.327 -1.380; O 2.361 3.756 0.432; H 2.756 4.527 -0.001; H 3.118 3.145 0.635; O 5.447 -1.950 0.131; H 5.072 -1.589 0.955; H 4.876 -1.548 -0.557; O 3.690 -0.539 1.923; H 3.162 -0.127 2.645; H 3.033 -0.691 1.218; O 4.434 2.051 0.925; H 4.929 1.883 0.090; H 4.199 1.158 1.260; O 5.730 1.502 -1.497; H 6.606 1.113 -1.357; H 5.149 0.742 -1.719; O -2.556 4.106 3.200; H -3.270 4.507 2.683; H -2.681 3.133 3.091"}], "run_times": ["a search by a learned potential (OrbMol-v2, with a cheap continuum), with single points by B3LYP-D4 in C-PCM water in PySCF, 5 runs (3 to 24 atoms): 18 to 500 s each on 8 vCPUs (AMD EPYC, Intel Xeon).", "relaxation of the likeliest forms by B3LYP-D4 in C-PCM water, in PySCF, 4 runs (21 atoms): 206 to 658 s each on 8 vCPUs (AMD EPYC, Intel Xeon).", "a search by a learned potential (OrbMol-v2, with a cheap continuum), with single points and forces by B3LYP-D4 in C-PCM water in PySCF, 2 runs (24 atoms): 662 to 717 s each on 8 vCPUs (AMD EPYC, Intel Xeon).", "relaxation of the likeliest forms by B3LYP-D4 in C-PCM water, in PySCF, 3 runs (3 to 10 atoms): 17 to 198 s each on 4 vCPUs (AMD EPYC).", "vibrations by B3LYP-D4 in C-PCM water, in PySCF, 2 runs (3 to 10 atoms): 5 to 87 s each on 4 vCPUs (AMD EPYC).", "def2-TZVPD single points in PySCF, in four functionals in SMD water, and in ωB97M-V also in C-PCM and a vacuum, 14 runs (3 to 22 atoms): 11 to 1,173 s each on 4 vCPUs (AMD EPYC, Intel Xeon).", "vibrations by B3LYP-D4 in C-PCM water, in PySCF, 6 runs (15 to 25 atoms): 200 to 1,030 s each on 16 vCPUs (AMD EPYC).", "a search for forms with more bound waters by a learned potential (OrbMol-v2, with a cheap continuum), with single points by B3LYP-D4 in C-PCM water in PySCF, 2 runs (21 to 28 atoms): 44 to 108 s each on 8 vCPUs (AMD EPYC, Intel Xeon).", "a search of outer waters by a learned potential (OrbMol-v2, with a cheap continuum), 6 runs (46 to 61 atoms): 730 to 1,407 s each on 32 vCPUs (AMD EPYC).", "relaxation with outer waters by B3LYP-D4 in C-PCM water, in PySCF, 5 runs (46 to 54 atoms): 357 to 896 s each on 16 vCPUs (AMD EPYC, Intel Xeon).", "a search of outer waters by a learned potential (OrbMol-v2, with a cheap continuum), with a closed-shell stand-in for the centre, 3 runs (54 to 61 atoms): 862 to 1,836 s each on 32 vCPUs (AMD EPYC, Intel Xeon).", "vibrations with outer waters by B3LYP-D4 in C-PCM water, in PySCF, 8 runs (46 to 61 atoms): 1,447 to 4,019 s each on 32 vCPUs (AMD EPYC, Intel Xeon).", "def2-TZVPD single points in PySCF, in three functionals in SMD water, 3 runs (54 to 61 atoms): 767 to 1,667 s each on 32 vCPUs (AMD EPYC, Intel Xeon).", "def2-TZVPD single points in PySCF, in three functionals in SMD water, 3 runs (46 atoms): 569 to 579 s each on 16 vCPUs (AMD EPYC).", "a search by a learned potential (OrbMol-v2, with a cheap continuum), with single points and forces by B3LYP-D4 in C-PCM water in PySCF (31 atoms): 1,713 s on 16 vCPUs (AMD EPYC).", "relaxation of the likeliest forms by B3LYP-D4 in C-PCM water, in PySCF (28 atoms): 872 s on 16 vCPUs (AMD EPYC).", "def2-TZVPD single points in PySCF, in four functionals in SMD water, and in ωB97M-V also in C-PCM and a vacuum, 3 runs (25 to 28 atoms): 598 to 886 s each on 8 vCPUs (AMD EPYC).", "relaxation with outer waters by B3LYP-D4 in C-PCM water, in PySCF, 4 runs (61 atoms): 747 to 1,760 s each on 32 vCPUs (AMD EPYC, Intel Xeon)."]}